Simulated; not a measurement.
{"formula": "Ge5Si11", "space_group": "Cm", "property": "spin–orbit splittings at the band edges", "method": {"name": "r²SCAN with spin–orbit coupling", "program": "dft", "known_error": "In our tests on 11 semiconductors with no atom heavier than tellurium, r²SCAN's split-off energies were typically 5% under the measured ones (in Carrier and Wei, arXiv:cond-mat/0403409), while its gaps are usually too narrow, and its spin splittings have had only one test against measurement (Sakano et al., arXiv:1205.3005)."}, "notes": ["The bands, and so the gap, were made self-consistent with spin–orbit coupling, with no atom moved.", "Coordinates of k are in the reciprocal axes of the conventional cell."], "structure": {"cell": {"a": 27.809, "b": 3.895, "c": 13.492, "beta": 113.83}, "sites": [["Ge", "2a", 0, 0, 0], ["Ge", "2a", 0.028, 0, 0.3565], ["Ge", "2a", 0.1241, 0, 0.4375], ["Ge", "2a", 0.4036, 0, 0.1725], ["Ge", "2a", 0.528, 0, 0.6073], ["Ge", "2a", 0.6534, 0, 0.0443], ["Ge", "2a", 0.7478, 0, 0.6263], ["Ge", "2a", 0.7795, 0, 0.4808], ["Ge", "2a", 0.8702, 0, 0.0582], ["Ge", "2a", 0.9038, 0, 0.9169], ["Si", "2a", 0.0295, 0, 0.8557], ["Si", "2a", 0.1222, 0, 0.9321], ["Si", "2a", 0.1537, 0, 0.7935], ["Si", "2a", 0.1549, 0, 0.2944], ["Si", "2a", 0.2475, 0, 0.3697], ["Si", "2a", 0.2467, 0, 0.8731], ["Si", "2a", 0.279, 0, 0.2312], ["Si", "2a", 0.2797, 0, 0.7366], ["Si", "2a", 0.372, 0, 0.3137], ["Si", "2a", 0.3721, 0, 0.8071], ["Si", "2a", 0.4039, 0, 0.6694], ["Si", "2a", 0.497, 0, 0.7498], ["Si", "2a", 0.4976, 0, 0.2463], ["Si", "2a", 0.5304, 0, 0.1109], ["Si", "2a", 0.623, 0, 0.1881], ["Si", "2a", 0.6228, 0, 0.6863], ["Si", "2a", 0.6539, 0, 0.5482], ["Si", "2a", 0.7482, 0, 0.1236], ["Si", "2a", 0.7762, 0, 0.9805], ["Si", "2a", 0.8741, 0, 0.5619], ["Si", "2a", 0.9033, 0, 0.4206], ["Si", "2a", 0.9959, 0, 0.4966]], "relaxed_in": "r²SCAN", "starting_structure": "a calculated one from the Open Quantum Materials Database"}, "values": {"r²SCAN_gap_without_the_coupling_eV": 0.71, "r²SCAN_gap_with_the_coupling_eV": 0.68, "valence_top_at": "Γ", "conduction_bottom_at": "near k = (1.08, 0.42, −0.17)", "valence_split_off_energy_eV": 0.13, "valence_spin_splitting_meV": 0, "valence_spin_splitting_coefficient_α_eV_Å": "under 0.05", "conduction_spin_splitting_meV": 1}, "ground_state": {"method": "r²SCAN", "program": "dft", "energy_above_hull_meV_per_atom": 7, "magnetic_order": "none"}, "notes_on_the_results": {"notes": ["Without the coupling, the valence edge at Γ has three levels within 48 meV. With it, the second pair of levels there lies 35 meV lower than the first, and the third 153 meV lower. That fits one threefold level which the crystal field has split, with a split-off energy of 131 meV, though the levels' orbitals weren't examined.", "Without the coupling, the conduction edge isn't a threefold level that lies clear of the other bands, so it gets no split-off energy.", "Spins at the valence edge: the band's two branches lie within 1 meV of each other. Near Γ they have no splitting that is linear in k, or one with a coefficient under 0.05 eV Å. The fit gives about 0.019, which is too small to be resolved here.", "Spins at the conduction edge: the band's two branches lie within 1 meV of each other. The edge lies 0.190 Å⁻¹ from the zone-boundary point k = (0.5, 0.5, 0), where time reversal makes them meet, and 100 meV lower than the band there. That is more than the splitting, so the edge has been moved by something else, and no linear coefficient describes it.", "The remaining notes are on the crystal's structure and ground state.", "At its size, the gap in r²SCAN is typically 20 to 40% too narrow, by our tests, and can be under half the real one."]}, "run_times": {"this_property": ["r²SCAN+SOC single point with band energies (32 atoms, 40 k-points, with a search for the band edges over many further k-points): 3.0 min on 16 vCPUs (AMD EPYC)."]}}